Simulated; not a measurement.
{"formula": "BaAg2O2", "space_group": "I4_1/amd", "property": "lattice thermal conductivity", "of": {"temperature_K": 300}, "method": {"name": "the phonons' Boltzmann equation with three-phonon, four-phonon and isotope scattering, and wave-like tunnelling between branches, on forces from r²SCAN", "program": "The DFT code, phono3py 4.13 and FourPhonon 1.3, with our own scripts for the force constants", "known_error": "In our tests near 300 K, some in PBEsol, crystals that were too anharmonic for this method or had imaginary modes came out at 0.3 to 4 times the measured value."}, "notes": ["The crystal is taken as perfectly ordered, and any mixing of its elements on one kind of site, as in a solid solution, would usually lower the conductivity, and greatly if their masses differ widely.", "Wavevectors q are in the reciprocal axes of the conventional cell.", "The remaining notes are on the crystal's structure and ground state.", "r²SCAN puts Cu's and Ag's filled d levels too high, so such a compound's gap is typically 0.8 to 1.5 eV too narrow, and can close."], "caution": "Some of these results are doubtful; see the notes after them.", "values": {"conductivity_W_per_m_K": null}, "structure": {"origin_choice": 2, "cell": {"a": 5.856, "c": 10.812}, "sites": [["Ag", "8c", 0, 0, 1], ["Ba", "4b", 0, 0.25, 0.375], ["O", "8e", 0, 0.25, 0.1363]], "relaxed_in": "r²SCAN", "starting_structure": "a calculated one from the Open Quantum Materials Database"}, "ground_state": {"method": "r²SCAN", "program": "dft", "energy_above_hull_meV_per_atom": 17, "magnetic_order": "none"}, "notes_on_the_results": {"notes": ["The conductivity isn't settled, since at 300 K the calculated widths of its phonons are on average 9.4% of their frequencies, and we trust this perturbation theory only up to 8%. Without four-phonon scattering, whose calculated rates are unsure once they are so high, the mean width would be 6.2%. The fitted force constants give no imaginary phonon.", "The solution itself came to 1.37 W/(m K), as a mean over directions. That and the figures below may be far off, and count as no values. In our tests, crystals that were too anharmonic mostly came out at 0.4 to 0.9 times their measured conductivities, but CuI at 4 times. The force constants were fitted to the forces in 82 randomly displaced supercells, with Born charges found by perturbation theory with r²SCAN.", "By direction, the solution came to 1.39 W/(m K) in the plane of a and b, and 1.34 along c.", "The heat capacity is 2.01 MJ/(m³ K). In displacements as large as classical thermal motion's, the cubic forces are 25% of the harmonic ones. The strongest bonds set that figure, which says little of a loosely held atom. Over all the modes, most of which carry little heat, the phonons' widths are on average 9.4% of their frequencies, and would be 6.2% without four-phonon scattering. Four-phonon collisions make 23% of the scattering of those that carry the heat.", "Half of the heat is carried by phonons below 40 cm⁻¹, and nine tenths below 155, in a spectrum that reaches 569 and whose widest gap runs from 243 to 385. Half is carried by free paths of over 6.0 nm, in modes that hold 2.6% of the heat capacity. Half is carried by phonons that are faster than 1.5 km/s, and half by those that live longer than 4.1 ps. These medians follow whichever modes still carry the heat, so more scattering can raise them.", "By frequency, in steps of 50 cm⁻¹ from zero, the shares of the heat are 64, 18, 8, 2, 1, 0, 0, 0 and 3%, with 4% above 450. By branch, counted from the lowest at each wavevector, the first 6 carry 30, 17, 10, 7, 8 and 4%, and the other 24 together 24%.", "These are the 8 modes with the largest shares of the heat on this mesh of 810 wavevectors, each with its number of equivalent wavevectors, its frequency, speed and lifetime, and their joint share: branch 1 at q = (1/9, 0, 0), ×4, 9 cm⁻¹, 1.4 km/s, 130 ps, 5.3%; branch 1 at q = (1/9, 0, 1/5), ×8, 14 cm⁻¹, 1.5 km/s, 48 ps, 3.4%; branch 2 at q = (1/9, 0, 0), ×4, 10 cm⁻¹, 1.6 km/s, 62 ps, 3.2%; branch 4 at q = (1/9, 0, 1/5), ×8, 35 cm⁻¹, 3.7 km/s, 7.1 ps, 3.2%; branch 2 at q = (0, 0, 1/5), ×2, 10 cm⁻¹, 1.6 km/s, 97 ps, 2.3%; branch 1 at q = (0, 0, 1/5), ×2, 10 cm⁻¹, 1.6 km/s, 97 ps, 2.3%; branch 3 at q = (0, 0, 1/5), ×2, 30 cm⁻¹, 4.6 km/s, 9.3 ps, 1.9%; branch 1 at q = (1/9, 1/9, 0), ×4, 15 cm⁻¹, 1.6 km/s, 43 ps, 1.8%. The modes nearest Γ also stand for the longer waves that the mesh misses, so their shares, and those of the lowest frequencies, depend on the mesh. The four-phonon rates are sampled at random, so the lifetime and share of a mode that is scattered mostly that way can be far off.", "It would be 27% higher without four-phonon scattering, the same with one isotope of each element, and the same by relaxation times, which treat every collision as resisting the flow. Tunnelling between modes gives 24% of it, or 0.33 W/(m K), which is left out of the shares of the heat above. Our own correction for the longest sound waves, which phono3py's mesh samples poorly, gives 8% of the conductivity. In grains of 100 nm, whose walls scatter every phonon, it is 1.19 W/(m K), or 87% as much. That includes 0.33 W/(m K) of tunnelling, which was calculated again with the walls' scattering added to the modes' widths. Of the heat in those grains, tunnelling aside, half is carried below 47 cm⁻¹ and nine tenths below 194, and the lowest three branches carry 50%. With tunnelling, the conductivity within such a grain is 1.22 W/(m K) along a, 1.22 along b and 1.13 along c. Tunnelling isn't calculated again for the mean values without four-phonon scattering and with one isotope of each element, but is held at 0.33 W/(m K).", "By the fitted force constants, the lowest optical mode at Γ is 34 cm⁻¹, with 84% of its kinetic energy on Ag and 15% on Ba; and the lowest mode of the waves that double the cell, at the zone-boundary point q = (0, 0, 1), is 29 cm⁻¹, moving the atoms mostly perpendicular to c, with 92% of its kinetic energy on Ag. Under 40 cm⁻¹ the fit can be off by tens of cm⁻¹, and can hide a weak instability. A mode can be low because its atoms are heavy, so these shares needn't show which atom is held most loosely.", "At 300 K its phonons are strongly damped. Heat then also shifts their frequencies, which is left out, and can change the value by a third or more.", "A separate calculation of its harmonic spectrum, by frozen waves, found no imaginary mode at its own wavevectors.", "The remaining notes are on the crystal's structure and ground state.", "The crystal's relaxation began in space group C2/c with 10 atoms in the primitive cell, and ended within 0.03 Å of the higher symmetry of space group I4_1/amd."]}, "run_times": {"this_property": ["Drawing of randomly displaced supercells: 1 s on 4 vCPUs (AMD EPYC).", "r²SCAN single point, 28 runs: from 5 s to 21 s (both of those: 50 atoms, 6 k-points) on 16 vCPUs, summing to 5.0 min.", "r²SCAN single point, 58 runs: from 14 s (30 atoms, 4 k-points) to 47 s (40 atoms, 2×2×2 k-mesh) on 4 vCPUs (Intel Xeon), summing to 28 min.", "r²SCAN DFPT permittivity and Born charges with their ground state (10 atoms, 75 k-points, further k-points of its own for the field's response): 49 s on 16 vCPUs (Intel Xeon).", "phono3py and FourPhonon, phonon Boltzmann transport with three-phonon scattering and randomly sampled four-phonon processes, after a fit of force constants to given forces (10 atoms, 810 three-phonon q-points): 2.0 min on 16 vCPUs (Intel Xeon).", "Together these used 4.0 vCPU-hours."]}}